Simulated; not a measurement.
{"formula": "EuMg2Bi2", "space_group": "P-3m1", "property": "dielectric response", "method": {"name": "PBEsol+U (U = 8.8 eV on Eu) perturbation theory, at 0 K, in its magnetic order", "program": "dft", "known_error": "In our tests of PBEsol on magnetic insulators, nearly all with a U, the electronic permittivity was typically 17% above the measured one (17 crystals, whose mean errors ran from 5 to 40%), and the static one typically 15% off, mostly too high, and at worst by about 43% (19, many measured at room temperature)."}, "notes": ["The indices and the reflectance, at normal incidence, hold well below the gap and above the vibrations, and the polarisability is by Clausius and Mossotti's relation. A single permittivity is a mean over directions, and the single index and the reflectance follow from the mean electronic permittivity. The principal indices are listed lowest first, and the birefringence is their spread.", "Tensors have x along a and y in the plane of a and b, and a Born tensor is that of the atom at its site's listed position, with a row for each direction of the field.", "The listed frequencies are harmonic, at Γ and transverse, with each degenerate set given once. Stability away from Γ wasn't calculated.", "The remaining notes are on the crystal's structure and ground state.", "r²SCAN can make the volume of a compound of divalent Eu 5% too small.", "r²SCAN puts europium's filled 4f states too high, so the real gap may be much wider than r²SCAN's.", "With spin–orbit coupling a gap in r²SCAN+rVV10 is usually too narrow, so it needn't be nearer the real one than the gap without.", "r²SCAN+rVV10 can choose the wrong magnetic order, or give one to a crystal that really has none."], "caution": "Some of these results are doubtful; see the notes after them.", "values": {"static_permittivity": 20.9, "electronic_permittivity": 14.4, "ionic_permittivity": 6.47, "refractive_index": 3.8, "principal_refractive_indices": [3.78, 3.78, 3.828], "birefringence": 0.049, "reflectance_below_the_gap": 0.34, "electronic_polarisability_Å3_per_formula_unit": 30.0, "static_permittivity_tensor": [[20.2, 0, 0], [0, 20.2, 0], [0, 0, 22.2]], "electronic_permittivity_tensor": [[14.3, 0, 0], [0, 14.3, 0], [0, 0, 14.7]], "born_charges_e": [{"site": "Eu", "mean": 2.68, "tensor": [[2.61, 0, 0], [0, 2.61, 0], [0, 0, 2.83]]}, {"site": "Mg", "mean": 1.84, "tensor": [[1.84, 0, 0], [0, 1.84, 0], [0, 0, 1.85]]}, {"site": "Bi", "mean": -3.18, "tensor": [[-3.14, 0, 0], [0, -3.14, 0], [0, 0, -3.26]]}], "infrared_active_frequencies_cm-1": [78, 90, 197, 219], "permittivity_that_each_adds": [1.96, 1.86, 1.99, 0.65], "other_optical_frequencies_cm-1": [56, 84, 202, 215], "highest_polar_longitudinal_frequency_cm-1": 234}, "structure": {"cell": {"a": 4.773, "c": 7.8}, "sites": [["Eu", "1a", 0, 0, 0], ["Mg", "2d", "1/3", "2/3", 0.372], ["Bi", "2d", "1/3", "2/3", 0.7521]], "relaxed_in": "r²SCAN+rVV10", "starting_structure": "a measured one from the Crystallography Open Database"}, "ground_state": {"method": "r²SCAN+rVV10", "program": "dft", "energy_above_hull_meV_per_atom": 0, "magnetic_order": "antiferromagnetic"}, "notes_on_the_results": {"notes": ["In r²SCAN+rVV10 the gap is under 0.3 eV, so the crystal was relaxed again in PBEsol+U, with a U of 8.8 eV on Eu. These results are for that crystal, and the structure that is given is the one from which it began. The new cell is 0.1% larger, and its gap on the k-mesh is 0.42 eV.", "The k-mesh may be coarse for the vibrations. It wasn't refined further, since a small error in their forces would change the static permittivity by under 4%.", "The least direct gap is only 0.42 eV in PBEsol+U, whose gaps are usually too narrow, and spin–orbit coupling is left out, so the electronic permittivity and the figures that follow from it may be far off.", "Of the 6.47 that the ions add to the mean permittivity, 1.99 comes from the vibration at 197 cm⁻¹ (kinetic energy 89% Mg and 11% Bi), 1.96 from that at 78 cm⁻¹ (75% Eu and 22% Bi) and 1.86 from that at 90 cm⁻¹ (73% Eu and 27% Bi). The polar vibrations' mean frequency, weighted by what each adds and taken over inverse squares, is 102 cm⁻¹.", "The lowest optical vibration's kinetic energy is 93% Bi, and the highest one's 92% Mg.", "Spin–orbit coupling closes the gap in r²SCAN+rVV10, so these values, which leave it out, may be far off.", "The structure's symmetry forbids piezoelectricity."]}, "run_times": {"this_property": ["PBEsol+U single point, 6 runs (10 atoms, spin-polarised): from 6 s (36 k-points, light settings) to 15 s (256 k-points) on 4 vCPUs (AMD EPYC), summing to 52 s.", "PBEsol+U search for the lowest filling of the orbitals, 2 runs (10 atoms, 9 k-points, spin-polarised, light settings): 4 s each on 4 vCPUs (AMD EPYC).", "PBEsol+U relaxation (10 atoms, 72 k-points, spin-polarised, 3 steps): 10 s on 4 vCPUs (AMD EPYC).", "PBEsol+U single point with band energies (10 atoms, 144 k-points, bands at 76 k-points, spin-polarised): 13 s on 16 vCPUs (AMD EPYC).", "PBEsol+U single point with band energies (10 atoms, 144 k-points, bands at 4 k-points, spin-polarised): 14 s on 4 vCPUs (AMD EPYC).", "PBEsol+U DFPT Γ-point phonons, permittivity and Born charges with their ground state (10 atoms, 144 k-points, 432-point k-mesh for the field's response in a reduced basis, spin-polarised): 9.7 min on 16 vCPUs (AMD EPYC).", "PBEsol+U DFPT permittivity and Born charges with their ground state (10 atoms, 588 k-points, further k-points of its own for the field's response, spin-polarised): 3.4 min on 16 vCPUs (AMD EPYC).", "Together these used 3.6 vCPU-hours."]}}